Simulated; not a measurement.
{"formula": "Nb5Si3", "space_group": "I4/mcm", "property": "Bader charges", "method": {"name": "r²SCAN, with Bader's analysis of the density", "program": "our DFT code", "known_error": "In our tests on over 100 crystals, our DFT code's and VASP's mean charges of an element differed by 0.01 e in the median, and by about 0.3 e at most, in perchlorates, where our DFT code's match a calculation with all the electrons."}, "notes": ["Sites are numbered by element in the order of the structure's list, and are given only where an element's atoms differ by 0.05 e or more.", "A Bader charge is not an oxidation state: in a salt it's usually smaller, and in an alloy it also counts how the atoms share the space.", "Our own script averages the atoms' charges, and gives any maximum of the density on a bond between two like atoms of a non-metal or metalloid to those atoms.", "Electrons between the atoms, as in an electride, count as an atom's unless the density has a maximum there.", "The remaining notes are on the crystal's structure and ground state.", "A real form can lie above another if it is made at high pressure or temperature. DFT can also misrank two forms, as r²SCAN puts rutile above anatase, and hcp Co above bcc."], "caution": "The crystal's structure or ground state is in some doubt; see the notes after the results.", "structure": {"cell": {"a": 10.05, "c": 5.064}, "sites": [["Nb", "4b", 0, 0.5, 0.25], ["Nb", "16k", 0.0761, 0.2189, 0], ["Si", "4a", 0, 0, 0.25], ["Si", "8h", 0.1645, 0.6645, 0]], "relaxed_in": "r²SCAN", "starting_structure": "a measured one from the Crystallography Open Database"}, "values": {"mean_charges_e": {"Nb": 0.74, "Si": -1.24}, "charges_of_unlike_sites_e": {"Nb1": 0.61, "Nb2": 0.78, "Si1": -1.13, "Si2": -1.29}, "mean_basin_volumes_Å3": {"Nb": 15.0, "Si": 17.6}}, "ground_state": {"method": "r²SCAN", "program": "our DFT code", "energy_above_hull_meV_per_atom": 44, "magnetic_order": "none"}, "notes_on_the_results": {"notes": ["The remaining notes are on the crystal's structure and ground state.", "The crystal lies 44 meV per atom above another structure of this formula, a measured one (COD 1528784) in space group I4/mcm too but with its atoms arranged differently."]}, "run_times": {"this_property": ["Our DFT code, r²SCAN single point with Bader charges (16 atoms, 360 k-points): 27 s on 4 vCPUs (AMD EPYC)."]}}